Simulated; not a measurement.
{"molecule": "TeMe2", "what": "The cross section and rate for the ionisation of dimethyltellurium by electrons, with its polarisability, in the gas", "formula": "C2H6Te", "ligands": {"Me": "methyl"}, "about": "Each species is calculated as one molecule in vacuum, in its lowest form found. Molecules are chosen to fill series, and some have never been made.", "series": ["The ions of MMe2, in the gas", "The ions of TeMeX, in the gas", "The ions of TeX2, in the gas", "The ions of TeH₂₋ₙMeₙ, in the gas", "The ions of TeMe₂₋ₙ(CF3)ₙ, in the gas", "The ions of TeMe₂₋ₙ(vinyl)ₙ, in the gas", "The ions of TeMe₂₋ₙPhₙ, in the gas", "The ions of TeMe₂₋ₙ(SiH3)ₙ, in the gas", "The ions of TeMe₂₋ₙClₙ, in the gas", "The ions of TeMe₂₋ₙBrₙ, in the gas", "The ions of TeMe₂₋ₙ(NCO)ₙ, in the gas", "The ions of TeMe₂₋ₙ(NHMe)ₙ, in the gas", "The ions of TeMe₂₋ₙ(SH)ₙ, in the gas", "The ions of TeMe₂₋ₙ(SMe)ₙ, in the gas"], "method": {"structure": "The lowest form found of the neutral, a singlet, from starts that the learned potential OrbMol-v2 proposed. It was relaxed in ωB97X-D3(BJ), in PySCF.", "cross_section": "The binary-encounter-Bethe (BEB) model of Kim and Rudd (Phys. Rev. A 50, 3954), a formula with no fitted constant, on the binding and kinetic energies of Hartree–Fock orbitals from PySCF 2.15.1. Those are in def2-TZVP. The level with the largest share (94%) of the orbital that ωB97X-D3(BJ)'s ion lacks is moved to ωB97M-V's vertical ionisation energy, as is any that lies above that, and the others keep Hartree–Fock's energies, which are often too deep. The rates depend strongly on those levels, so they're rougher than the peak. It's the total over all the ions that a collision gives, but leaves out excitation followed by autoionisation. Orbitals of like energies are listed together. Atoms beyond Ne have that basis uncontracted, and SBKJC core potentials, after Huo and Kim (Chem. Phys. Lett. 319, 576). Ionisation from those cores is left out.", "on_G₀W₀'s_levels": "The same sum, on ωB97X-D3(BJ)'s orbitals in that basis, with their binding energies from PySCF's G₀W₀ (density-fitted, by analytic continuation), and with no level moved. Each estimates a band of the photoelectron spectrum, without spin–orbit coupling, though beyond about 20 eV a real band often breaks up into satellites. Levels that DFT puts deeper than 40 eV only keep DFT's energies, and are marked so. A level's make-up is Löwdin's, in the free atoms' orbitals.", "dipole_and_polarisability": "ωB97M-V without its VV10 term, in PySCF, with all electrons in x2c-TZVPPall and diffuse functions. The polarisability is the electronic part alone, from the dipole in small static fields."}, "checks_against_measurements": ["On 13 measured peak cross sections of main-group molecules (etchants, CO2 and halides of Si, Ga, Ge and Sn), BEB on Hartree–Fock's levels is off by a mean of 1.54 Å² (20.6%), and it misses the limits that were set beforehand (20% in values, 50% in their differences, and 85% of those with the right sign). Its mean signed error is -9.8%, and its largest is 3.71 Å². Its differences between related molecules are 38% off, and 10 of the 11 that are clearly not zero have the right sign. On those 13, BEB on G₀W₀'s levels is off by 22.7%, and misses the limits too. On 7 more (alcohols, oxides of nitrogen and C2H2), which are too few to judge, the two are off by 12.5% and 20.6%, or 16.1% and 19.5% with a rough value for SiMe4.", "The rates, and the cross sections away from the peak, aren't checked.", "On 240 measured photoelectron bands up to 20 eV, of 50 small closed-shell molecules with no metal (matched in order), G₀W₀ is off by a mean of 0.24 eV (1.6%) and at most 1.0 eV, which passes the limit of 3% that was set beforehand. On 58 measured first bands of closed shells, many with heavy atoms, G₀W₀ is off by a mean of 0.15 eV (1.3%) and at most 0.5 eV, which passes the limit of 3% that was set beforehand. Radicals' aren't checked.", "On 16 measured polarisabilities (of hydrides, halides, three metallocenes and OsO4), ωB97M-V is off by a mean of 0.31 Å³ (3.6%), which passes the limit of 6% that was set beforehand, as do its trends. It had no case like this one, so this counts as unchecked."], "vertical_ionisation_energy_eV": {"ωB97M-V": 7.81, "PBE0-D3(BJ)": 7.75, "r²SCAN-D4": 7.71, "B2GP-PLYP-D3(BJ)": 7.77, "CCSD(T)": 7.85}, "Hartree–Fock_orbitals_[binding_eV,kinetic_eV,electrons]": [[7.7, 12.9, 2, "moved to the ionisation energy"], [10.6, 19.4, 2], [11.9, 24.4, 2], [15.4, 26.4, 4], [15.9, 24.6, 4], [20.1, 16.9, 2], [25.5, 33.4, 2], [26.7, 27.4, 2], [305.8, 436.0, 4]], "BEB_cross_section_Å²": {"8 eV": 0.0729, "10 eV": 0.863, "12 eV": 1.78, "15 eV": 3.28, "20 eV": 5.83, "30 eV": 9.18, "50 eV": 11.4, "70 eV": 11.4, "100 eV": 10.7, "200 eV": 7.99, "500 eV": 4.48, "1000 eV": 2.67}, "its_peak": {"eV": 60, "Å²": 11.5}, "BEB_rate_coefficient_for_Maxwellian_electrons_m³_per_s": {"kT = 2 eV": {"value": 9.6e-16, "with_the_methods'_highest_and_lowest_ionisation_energies": [9.3e-16, 1e-15]}, "kT = 3 eV": {"value": 5.2e-15, "with_the_methods'_highest_and_lowest_ionisation_energies": [5.1e-15, 5.4e-15]}, "kT = 5 eV": {"value": 2.5e-14, "with_the_methods'_highest_and_lowest_ionisation_energies": [2.4e-14, 2.5e-14]}, "kT = 10 eV": {"value": 1e-13, "with_the_methods'_highest_and_lowest_ionisation_energies": [1e-13, 1e-13]}}, "on_G₀W₀'s_levels": {"G₀W₀_levels_[binding_eV,kinetic_eV,electrons,make-up]": [[7.7, 13.4, 2, "94% Te 5p"], [10.4, 20.5, 2, "50% Te 5p, 29% C 2p"], [11.5, 25.2, 2, "61% C 2p, 28% Te 5p"], [14.4, 26.8, 4, "59% C 2p, 36% H 1s"], [14.9, 24.7, 4, "58% C 2p, 34% H 1s"], [18.0, 18.9, 2, "52% Te 5s, 26% C 2p"], [22.5, 34.3, 2, "53% C 2s, 39% H 1s"], [23.3, 26.3, 2, "44% C 2s, 29% H 1s"], [279.8, 435.5, 4, "99% C 1s", "DFT's"]], "BEB_cross_section_Å²": {"8 eV": 0.117, "10 eV": 0.921, "12 eV": 1.92, "15 eV": 3.53, "20 eV": 6.46, "30 eV": 10.1, "50 eV": 12.4, "70 eV": 12.4, "100 eV": 11.5, "200 eV": 8.58, "500 eV": 4.8, "1000 eV": 2.85}, "its_peak": {"eV": 60, "Å²": 12.5}, "BEB_rate_coefficient_for_Maxwellian_electrons_m³_per_s": {"kT = 2 eV": 1e-15, "kT = 3 eV": 5.7e-15, "kT = 5 eV": 2.7e-14, "kT = 10 eV": 1.1e-13}, "agreement": "Its first level, at 7.70 eV, is 1% below ωB97M-V's vertical ionisation energy without its spin–orbit shift. Its peak is 9% above that on Hartree–Fock's levels, and its rate at kT = 3 eV is 9% above theirs."}, "in_ωB97M-V": {"dipole_moment_D": 1.27, "mean_polarisability_Å³": 10.3}, "atoms_in_ωB97X-D3(BJ)_Å": "Te 0.000 0.000 0.000; C 2.043 -0.170 0.565; H 2.297 -1.216 0.729; H 2.648 0.225 -0.251; H 2.228 0.412 1.466; C -0.733 -0.852 1.805; H -0.426 -0.243 2.654; H -0.362 -1.870 1.912; H -1.821 -0.868 1.747", "run_times": ["ωB97X-D3(BJ) relaxations of a neutral species, with its vibrations, and its single points in four functionals and with spin–orbit coupling, and its ions at that structure, its Hartree–Fock orbitals and its dipole in small fields, in PySCF (9 atoms): 537 s on 4 vCPUs (AMD EPYC).", "ωB97X-D3(BJ) single points of a neutral and its cation, with the neutral's Hartree–Fock orbitals and G0W0 levels, in PySCF (9 atoms): 25 s on 4 vCPUs (AMD EPYC)."]}